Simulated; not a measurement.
{"material": "amorphous SiO₂/largely crystalline HfO₂ with an oxide layer of Th, at 10.9×10¹⁴ cations/cm²", "family": "thinner and thicker dipole layers between amorphous silica and largely crystalline hafnia", "design": {"dopant": "Th", "codopant": null, "share": 50, "cations": 12}, "added_cations_1e14_per_cm2": {"Th": 10.88}, "method": "Learned potentials made this structure. NEP89 quenched the two films, and PET-MAD relaxed them, and then, with every mass set to 25 u, melted the middle of the stack at 5000 K, held it at 3200 K for 4.5 ps, cooled it to 1400 K in 9 ps and then to 100 K, and relaxed it. r²SCAN at 500 eV (PAW, Γ point, dipole correction) then relaxed it for up to 12 steps, towards 0.12 eV/Å. Atoms tagged 0 stayed where the potentials put them, and those tagged 2 moved as one body. The undoped stacks' and crystalline oxides' values were calculated beforehand in the DFT code, with the same PAW files. A threshold shift is the vacuum step of a blank, which is the same stack with a layer of HfO₂, less this stack's. The blank's layer has as many cations as this one. What HSE06 adds to the blank is taken from a blank with eight. No cell was tested for whether bonds still join the silica to the hafnia.", "check_against_measurements": "At this dose the method failed its check. With La, Al and Y, mean shifts from the blank were 0.37 V off, where predicting no shift gives 0.29, though the three came out in the measured order. From the stack with no layer, which wasn't the check's zero, they were 0.20 V off. The measured values were interpolated or scaled from other doses, and the other elements and quantities are unchecked at this one. No measured shift was compared for Th.", "limits": "There is no silicon channel, gate metal or fixed charge, and the layer was put at the interface by hand. The potentials have no explicit long-range electrostatics. PET-MAD's energies favour large dipoles more than r²SCAN's do, so it probably exaggerates differences between layers. The slab's free faces can set its gap. The melt's height is fixed by an assumed volume for each oxide, which the added thickness mostly repeats.", "note": "This is one small glass. Its step scatters from glass to glass by 0.6 to 1.2 V, depending on the layer, so only the mean of many is a prediction. A state's shares are as the DFT code divides it among the atoms, and another division would give other shares.", "zero_of_the_shifts": "The blank only adds HfO₂ to HfO₂, which should shift nothing, yet its vacuum step lies 0.41 ± 0.05 V from that of the stack with no layer, for an unknown cause. So the zero of these shifts is unsure by about that much, and those from the blank were mostly more negative than the measured ones.", "threshold_shift_of_all_cells_V": {"mean": -0.515, "standard_error": 0.069, "cells": 127, "mean_from_the_stack_with_no_layer": -0.105}, "r2SCAN": {"vacuum_step_hafnia_less_silica_eV": -0.408, "slab_gap_eV": 4.214, "highest_filled_state_shares": {"O": 0.95, "Si": 0.0, "Hf": 0.04, "Th": 0.0}, "lowest_empty_state_shares": {"O": 0.47, "Si": 0.07, "Hf": 0.02, "Th": 0.44}, "threshold_shift_V": -1.348, "largest_force_left_eV_per_angstrom": 0.112, "dopants": {"Th": {"effective_coordination_number": 5.91, "oxygen_bond_angstrom": 2.356, "share_of_its_oxygens_on_Si": 0.48, "share_of_its_oxygens_on_Hf": 0.41}}, "Si_O_Si_bridges": 38, "oxygens_on_one_Si": 20, "O_O_bonds": 0}, "structure_from_the_learned_potentials": {"cell_angstrom": [10.5, 10.5, 31.0], "elements": "O O O O O O O O O Si O O Si Si O Si Si Si O O O O O O O Si O O O O O Si O O O O O O O O O O Si Si Si O Si O O O Si O O O Si Si O O Si Si Si O Si O Si Si O O Si O Si Si O Hf O O Hf Hf Hf O O Hf Hf O O O O Hf O O O O Hf Hf Hf Hf Hf O O O O Hf Hf O O O Hf O Hf O O O Hf Hf O O Hf O O Hf O Hf O O O Hf Hf O O O O O O Hf O O O O O O O O O O Th Th O O O O O O O O O O Th Th O O O O Th O O Th O O Th Th Th O O O O Th O Th Th O", "tags": "011011101101010001010010001001110010000111001101111111010001000001001111211122121221111211221111112221122222122211212222221212211111221222121111111111111111111111111111111111111111", "positions_angstrom": [[2.528, 2.356, 7.656], [4.479, 8.692, 9.614], [9.478, 0.113, 10.719], [9.384, 2.866, 5.383], [1.324, 2.168, 9.949], [6.159, 5.927, 13.322], [8.772, 6.531, 14.345], [5.701, 1.542, 8.041], [3.973, 1.978, 10.034], [3.242, 7.556, 9.446], [9.777, 0.232, 5.653], [4.3, 6.259, 9.394], [1.121, 2.605, 8.43], [9.335, 0.262, 12.363], [4.651, 5.591, 5.113], [5.046, 5.304, 8.268], [5.757, 1.38, 6.428], [8.876, 9.568, 9.624], [10.267, 6.33, 7.469], [9.946, 1.494, 13.225], [6.161, 8.542, 7.771], [0.676, 4.146, 8.273], [6.077, 3.342, 15.446], [8.3, 8.687, 6.101], [2.06, 7.514, 8.254], [2.782, 2.344, 6.037], [2.416, 1.557, 12.223], [6.246, 7.569, 5.328], [6.214, 5.723, 7.236], [7.219, 9.665, 9.786], [9.285, 8.053, 10.06], [8.347, 6.752, 10.322], [2.756, 3.814, 5.349], [6.211, 10.37, 5.954], [6.49, 1.974, 10.553], [10.495, 1.789, 7.588], [9.468, 9.701, 8.107], [2.093, 6.323, 5.944], [4.251, 1.66, 5.815], [3.979, 1.674, 14.698], [9.049, 5.467, 9.611], [6.8, 7.118, 9.852], [6.706, 8.83, 6.274], [8.045, 3.649, 5.97], [4.966, 2.919, 14.346], [7.061, 8.354, 13.699], [3.29, 5.213, 5.932], [8.167, 2.116, 17.352], [9.915, 9.39, 13.033], [3.904, 7.694, 13.296], [2.647, 2.409, 10.89], [5.544, 3.996, 9.122], [5.498, 1.891, 18.126], [8.273, 6.511, 11.885], [1.117, 7.121, 6.983], [6.326, 1.222, 11.975], [1.428, 1.684, 5.388], [7.371, 4.934, 5.141], [9.78, 4.975, 8.235], [7.523, 6.806, 13.299], [6.162, 5.963, 5.63], [6.855, 2.518, 5.993], [9.676, 9.382, 6.536], [8.59, 4.231, 7.409], [10.389, 1.69, 5.957], [6.106, 8.532, 9.35], [3.717, 4.89, 7.462], [0.492, 8.458, 6.291], [5.773, 0.337, 17.549], [2.512, 7.428, 10.88], [5.397, 2.384, 9.4], [8.664, 3.679, 17.488], [3.7, 9.086, 25.887], [2.06, 1.181, 21.58], [0.203, 5.479, 22.2], [5.676, 8.09, 19.911], [1.951, 2.685, 25.456], [1.951, 7.934, 25.454], [0.14, 4.229, 20.282], [7.202, 6.645, 25.823], [9.018, 7.267, 17.384], [3.7, 5.27, 24.356], [5.451, 7.933, 25.455], [7.428, 4.505, 18.116], [8.776, 0.42, 20.014], [6.044, 2.34, 13.175], [5.906, 5.531, 20.109], [0.204, 0.02, 24.356], [7.277, 5.57, 22.251], [6.902, 9.875, 18.262], [0.198, 3.836, 25.88], [5.45, 9.4, 24.067], [2.017, 6.575, 21.738], [3.848, 9.183, 19.925], [5.466, 6.708, 21.697], [10.347, 7.512, 19.026], [5.248, 1.458, 21.786], [7.157, 8.089, 21.957], [0.202, 6.646, 25.823], [3.702, 1.396, 25.829], [1.951, 4.149, 24.065], [7.157, 9.565, 20.441], [5.932, 3.679, 19.294], [8.953, 9.404, 24.063], [1.953, 1.423, 23.875], [8.954, 6.675, 23.869], [8.951, 2.683, 25.449], [0.202, 9.087, 25.881], [8.974, 1.399, 21.771], [7.198, 3.834, 25.876], [5.448, 1.421, 23.869], [7.202, 1.394, 25.82], [8.777, 6.758, 21.724], [2.934, 5.573, 18.216], [5.451, 6.672, 23.871], [1.174, 2.346, 19.973], [5.449, 2.684, 25.45], [8.95, 4.152, 24.062], [8.956, 1.424, 23.867], [0.2, 5.269, 24.354], [1.953, 6.671, 23.871], [7.201, 0.018, 24.354], [9.326, 5.775, 19.944], [3.701, 3.837, 25.882], [0.194, 0.466, 22.185], [7.2, 5.269, 24.354], [3.701, 0.019, 24.36], [5.35, 0.078, 20.338], [3.986, 3.931, 19.04], [2.448, 9.779, 14.375], [3.644, 0.094, 22.281], [3.791, 5.541, 22.262], [1.954, 9.398, 24.063], [8.952, 7.936, 25.451], [8.504, 8.086, 19.89], [3.701, 6.644, 25.826], [0.201, 1.395, 25.826], [5.448, 4.15, 24.06], [3.592, 7.907, 21.442], [7.201, 9.085, 25.88], [7.208, 0.34, 22.187], [9.438, 3.202, 21.417], [6.761, 7.325, 16.191], [1.894, 5.361, 20.092], [2.992, 2.05, 18.376], [8.747, 8.463, 15.516], [1.519, 1.004, 16.889], [4.203, 10.274, 17.811], [9.288, 0.298, 15.876], [1.061, 3.58, 14.587], [6.531, 2.685, 20.852], [3.028, 7.81, 18.651], [5.224, 0.084, 12.085], [7.716, 0.595, 12.623], [9.951, 3.518, 18.438], [1.773, 6.074, 13.325], [4.85, 9.714, 14.1], [6.944, 6.87, 18.362], [0.298, 9.235, 18.033], [3.619, 2.416, 21.195], [9.057, 4.009, 15.954], [4.402, 8.466, 15.843], [0.671, 5.414, 15.622], [0.602, 7.871, 15.21], [4.125, 4.246, 13.92], [7.928, 1.965, 15.072], [2.833, 3.994, 11.179], [4.932, 5.855, 17.58], [10.033, 0.833, 18.086], [1.612, 1.585, 14.3], [3.764, 5.676, 12.134], [2.39, 0.099, 19.876], [0.938, 6.349, 17.807], [6.256, 0.384, 15.924], [0.566, 7.782, 20.914], [4.968, 6.249, 15.401], [2.158, 3.992, 17.239], [1.442, 8.176, 13.044], [2.336, 8.736, 16.698], [2.784, 6.406, 16.141]]}, "structure_after_r2SCAN": {"cell_angstrom": [10.5, 10.5, 31.0], "elements": "O O O O O O O O O Si O O Si Si O Si Si Si O O O O O O O Si O O O O O Si O O O O O O O O O O Si Si Si O Si O O O Si O O O Si Si O O Si Si Si O Si O Si Si O O Si O Si Si O Hf O O Hf Hf Hf O O Hf Hf O O O O Hf O O O O Hf Hf Hf Hf Hf O O O O Hf Hf O O O Hf O Hf O O O Hf Hf O O Hf O O Hf O Hf O O O Hf Hf O O O O O O Hf O O O O O O O O O O Th Th O O O O O O O O O O Th Th O O O O Th O O Th O O Th Th Th O O O O Th O Th Th O", "tags": "011011101101010001010010001001110010000111001101111111010001000001001111211122121221111211221111112221122222122211212222221212211111221222121111111111111111111111111111111111111111", "positions_angstrom": [[2.528, 2.356, 7.656], [4.473, 8.689, 9.596], [9.543, 0.091, 10.679], [9.384, 2.866, 5.383], [1.342, 2.135, 9.934], [6.304, 5.8, 13.269], [8.88, 6.446, 14.285], [5.701, 1.542, 8.041], [4.008, 1.912, 10.027], [3.245, 7.548, 9.438], [9.777, 0.232, 5.653], [4.309, 6.263, 9.374], [1.121, 2.605, 8.43], [9.406, 0.204, 12.322], [4.651, 5.591, 5.113], [5.046, 5.304, 8.268], [5.757, 1.38, 6.428], [8.888, 9.556, 9.612], [10.267, 6.33, 7.469], [10.008, 1.431, 13.186], [6.161, 8.542, 7.771], [0.676, 4.146, 8.273], [6.226, 3.225, 15.367], [8.3, 8.687, 6.101], [2.06, 7.514, 8.254], [2.782, 2.344, 6.037], [2.453, 1.418, 12.189], [6.246, 7.569, 5.328], [6.214, 5.723, 7.236], [7.237, 9.668, 9.775], [9.293, 8.033, 9.999], [8.356, 6.745, 10.284], [2.756, 3.814, 5.349], [6.211, 10.37, 5.954], [6.559, 1.972, 10.508], [10.495, 1.789, 7.588], [9.468, 9.701, 8.107], [2.093, 6.323, 5.944], [4.251, 1.66, 5.815], [4.075, 1.593, 14.715], [9.032, 5.448, 9.588], [6.8, 7.126, 9.86], [6.706, 8.83, 6.274], [8.045, 3.649, 5.97], [5.062, 2.82, 14.31], [7.143, 8.255, 13.651], [3.29, 5.213, 5.932], [8.369, 1.957, 17.291], [9.971, 9.328, 12.976], [4.013, 7.62, 13.132], [2.672, 2.32, 10.89], [5.533, 3.991, 9.122], [5.733, 1.72, 18.016], [8.374, 6.472, 11.836], [1.117, 7.121, 6.983], [6.389, 1.142, 11.889], [1.428, 1.684, 5.388], [7.371, 4.934, 5.141], [9.78, 4.975, 8.235], [7.638, 6.72, 13.251], [6.162, 5.963, 5.63], [6.855, 2.518, 5.993], [9.676, 9.382, 6.536], [8.59, 4.231, 7.409], [10.389, 1.69, 5.957], [6.108, 8.544, 9.356], [3.717, 4.89, 7.462], [0.492, 8.458, 6.291], [6.019, 0.172, 17.443], [2.495, 7.378, 10.843], [5.414, 2.373, 9.401], [8.891, 3.506, 17.413], [3.988, 8.912, 25.788], [2.348, 0.992, 21.459], [0.497, 5.255, 22.103], [5.938, 7.911, 19.836], [2.239, 2.512, 25.358], [2.24, 7.76, 25.355], [0.397, 4.044, 20.187], [7.491, 6.471, 25.724], [9.247, 7.042, 17.286], [3.988, 5.096, 24.257], [5.739, 7.76, 25.356], [7.66, 4.326, 18.048], [9.064, 0.208, 19.941], [6.063, 2.218, 13.099], [6.151, 5.341, 20.033], [0.492, -0.153, 24.257], [7.56, 5.398, 22.155], [7.184, 9.741, 18.139], [0.487, 3.662, 25.781], [5.738, 9.227, 23.968], [2.28, 6.382, 21.639], [4.116, 8.99, 19.835], [5.729, 6.525, 21.606], [10.579, 7.31, 18.937], [5.522, 1.275, 21.685], [7.44, 7.926, 21.875], [0.49, 6.473, 25.724], [3.99, 1.222, 25.73], [2.24, 3.976, 23.966], [7.428, 9.392, 20.359], [6.146, 3.501, 19.2], [9.241, 9.231, 23.964], [2.241, 1.249, 23.776], [9.242, 6.502, 23.77], [9.239, 2.51, 25.351], [0.49, 8.914, 25.782], [9.264, 1.207, 21.686], [7.486, 3.66, 25.777], [5.736, 1.248, 23.77], [7.49, 1.221, 25.721], [9.051, 6.594, 21.634], [3.162, 5.388, 18.114], [5.739, 6.499, 23.772], [1.446, 2.174, 19.861], [5.737, 2.51, 25.351], [9.238, 3.979, 23.963], [9.245, 1.251, 23.768], [0.488, 5.096, 24.256], [2.242, 6.498, 23.772], [7.489, -0.156, 24.255], [9.578, 5.587, 19.855], [3.989, 3.663, 25.783], [0.487, 0.286, 22.095], [7.488, 5.096, 24.256], [3.989, -0.155, 24.261], [5.626, -0.104, 20.238], [4.202, 3.746, 18.955], [2.583, 9.69, 14.298], [3.92, -0.094, 22.175], [4.068, 5.362, 22.164], [2.242, 9.224, 23.964], [9.24, 7.763, 25.352], [8.744, 7.9, 19.779], [3.989, 6.471, 25.728], [0.489, 1.221, 25.727], [5.737, 3.977, 23.961], [3.836, 7.72, 21.339], [7.49, 8.912, 25.781], [7.488, 0.167, 22.09], [9.684, 3.007, 21.295], [6.924, 7.255, 16.186], [2.15, 5.188, 19.99], [3.228, 1.884, 18.241], [8.881, 8.353, 15.505], [1.734, 0.775, 16.805], [4.468, 10.09, 17.707], [9.485, 0.19, 15.781], [1.227, 3.457, 14.483], [6.78, 2.496, 20.726], [3.251, 7.652, 18.552], [5.331, -0.042, 11.932], [7.782, 0.527, 12.556], [10.197, 3.359, 18.331], [1.85, 5.999, 13.277], [5.012, 9.59, 13.976], [7.191, 6.664, 18.311], [0.479, 9.055, 17.935], [3.897, 2.23, 21.102], [9.242, 3.843, 15.869], [4.541, 8.345, 15.681], [0.873, 5.272, 15.532], [0.743, 7.786, 15.149], [4.246, 4.16, 13.897], [8.084, 1.857, 14.982], [2.88, 3.895, 11.183], [5.17, 5.642, 17.498], [10.211, 0.654, 18.009], [1.701, 1.424, 14.316], [3.806, 5.596, 12.12], [2.673, -0.08, 19.76], [1.166, 6.15, 17.725], [6.465, 0.228, 15.807], [0.776, 7.568, 20.844], [5.168, 6.129, 15.351], [2.402, 3.802, 17.135], [1.529, 8.112, 12.992], [2.509, 8.63, 16.637], [2.985, 6.26, 16.049]]}, "run_times": ["melt and quench of 2 cells with the learned potential PET-MAD, 64 runs (180 atoms): 2,198 to 5,347 s each on 4 vCPUs (AMD EPYC, Intel Xeon).", "r²SCAN relaxation, 127 runs (180 atoms): 214 to 1,680 s each on 16 vCPUs (AMD EPYC, Intel Xeon).", "HSE06 single point, 4 runs (180 atoms): 546 to 1,137 s each on 16 vCPUs (AMD EPYC, Intel Xeon)."]}